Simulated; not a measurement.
{"subject": "A step of wet etching: the Si–H bond of SiH(GeH₃)₂–H, attacked in water by OH⁻ with N(CH₃)₄⁺, with 3 further water molecules", "context": "The cluster is a free molecule that stands for one site of SiGe, with no lattice to hold it. The etchant is met in concentrated TMAH. Clusters and etchants are crossed systematically, so this needn't be a workable etch, and one step's rate isn't a film's etch rate.", "cluster_smiles": "[GeH3][SiH:1]([GeH3])[H:2]", "etchant_smiles": "[OH-:3].C[N+](C)(C)C", "numbered_atoms": "1 is the centre, 2 leaves it, and 3 or an atom like it attacks. Protons on N, O, S and halogens are free to move, so the names are of the starting forms.", "total_charge": 0, "method": {"search": "A learned potential (OrbMol-v2), with a correction for the solvent that we fitted to DFT, searched at random for the complexes, intermediates and saddles, with protons passing directly or by way of the other molecules. It kept only paths on which the named etchant breaks the named bond, though a water may bind the centre too, and which leave the cluster's other bonds whole. So an attack by another of the molecules, on another bond or on a capping group may be faster. Most of that search ran on a quicker network that we taught to copy the potential, which then refined the lowest. All structures are closed shells, so no path by way of radicals, or of the solid's own electrons and holes, was searched.", "structures_and_vibrations": "B3LYP-D4 in PySCF, in a C-PCM continuum of water with SMD's radii (but at least 2 Å for metals), then converged the lowest candidates, followed each saddle downhill to both its ends by relaxations in short steps, and gave the vibrations, by differences of its forces. Its basis is def2-SVP on H to F, and def2-TZVP on heavier atoms without the main groups' f functions, with diffuse functions on N, chalcogens and halogens. Every structure, vibration and energy here is from DFT or beyond. ", "energies": "Final energies are single points by PySCF, in the def2-TZVPD basis with density fitting, in SMD's continuum of water at 25 °C, with SMD18's radii for Br and I and at least 2 Å for each metal. Elements past Kr have def2's scalar-relativistic core potentials, and there is no other relativity, no spin–orbit coupling and no counterpoise correction. The second continuum is C-PCM, with 1.2 times the van der Waals radii (1.32 Å for H, and at least 2.4 Å for metals) and no surface tensions. The values in a vacuum are on the same structures. There most ions with two or more negative charges don't bind their last electrons, which only the basis holds in. CCSD(T) is a composite estimate of its basis limit in a vacuum, with ωB97M-V's solvation energy added: Hartree–Fock in quadruple zeta, MP2's correlation extrapolated from triple and quadruple zeta (both by PySCF), and Psi4's DLPNO-CCSD(T) less its local MP2 in triple zeta, with its normal cut-offs, but for a tight one on pairs and looser ones on triples. The bases are jun-cc-pV(n+d)Z for H, B to F and Al to Cl, cc-pwCVnZ for the d block, and aug-cc-pwCVnZ less its highest diffuse shell for the heavier p block, with core potentials from Cu on. The d block's outer cores and the heavier p block's d shells are correlated, and other cores are frozen. On 14 small reactions of ours, the local approximation was 0.014 eV (0.6% of their mean size) from canonical CCSD(T) on average, and at most 0.04 eV (3%), and bound every complex a little too weakly.", "charges_and_bond_orders": "Charges, Wiberg's bond orders (both in intrinsic atomic orbitals) and frontier levels are ωB97M-V's in SMD. Atoms are numbered by their lines in that point's own structure, and angles are in degrees.", "free_energies": "A free energy adds to each method's energy the zero-point and thermal terms of a rigid rotor and harmonic oscillator, with Grimme's free-rotor entropy for soft modes, at 1 mol/L. Each state is the lowest arrangement that was found for it, with no symmetry number or entropy of conformers, so values are for one bond. Changes of conformer and of hydrogen bonds, the moves of protons away from an intermediate's centre or within the reactants' and products' complexes, and a metal's uptake of water are all taken to be fast.", "barriers_and_rates": "The barrier is the largest rise in free energy along the path, from the separate reactants, their complex, or any intermediate that is reached before that rise's top. B3LYP-D4, with estimated thermal terms, judges which minima off the path are so reached. But where such a minimum seemed deep enough to raise the barrier, and its way in lay within about 30 kJ/mol of that top, ωB97M-V at 25 °C settles it for all methods. Every method's barrier is along the path that is lowest by ωB97M-V, which needn't be its own lowest. Rates are Eyring's, with no tunnelling or recrossing. The continuum is that of pure water at 25 °C at every temperature, which is a rough stand-in for a hot or concentrated bath, and its own entropy is counted in the energy. Bringing molecules together costs a gas's entropy here, so a barrier from the separate reactants probably grows too fast with temperature, by roughly 15 kJ/mol in 100 K, and these rates give no reliable activation energy."}, "known_errors": "These calculations missed their check against measurements, in every method. On 31 measured rates of molecules in water, ωB97M-V's barriers are 13 kJ/mol (17%) off on average, which is over a hundredfold in rate. It orders 49 of 53 clearly different pairs of molecules' rates rightly, but its differences are about as far off as the measured ones are large. Against 19 etch rates of Si, Ge and their compounds, each taken as one site's barrier, it's 27 kJ/mol (30%) off, and orders only 16 of 21 clear pairs rightly, so it doesn't predict selectivities. Its 22 activation energies are 30 kJ/mol (51%) too low on average. No molecule tested an oxidation, fluoride's attack on Si, or any bond of Si or Ge but Si–O, and nothing tested HfO₂, ZrO₂, a low-k film or any III–V compound but AlN. For Si–Si and Si–H bonds, ωB97M-V's barriers are 4 kJ/mol (5%) off on average against five etch rates of silicon, in baths with no oxidant. Water's own path also runs in such a bath, so a barrier above water's doesn't mean that this etchant slows the step. In our own tests, three new searches in place of the one, with an earlier and less thorough way of following them up, moved 102 barriers by 4 kJ/mol (6%) on average, 13 of them by over 10, and by at most 26. Converging and vibrating the structures again in a triple-zeta basis on every atom moved 21 smaller cases' barriers by 1.2 kJ/mol (1.4%) on average, and by at most 4. The forces leave out the grid's response. Adding it, on a finer grid, moved 34 structures' free energies by 0.3 kJ/mol on average (0.4% of a typical barrier), and by at most 3.", "separate_reactants": {"about": "The zero of every level is the cluster alone at 1 mol/L, and the etchant together with its waters at 1 mol/L, each in the continuum. That leaves out the coming together of C₄H₁₂N⁺ and OH⁻ from a dilute bath, whose free energy is +6 kJ/mol by ωB97M-V at 1 mol/L, from three waters round each.", "cluster": {"centre": "Si2", "centre's_charge": 0.28, "centre's_neighbours": [{"atoms": "Si2–H7", "group": "H, which leaves", "length_ang": 1.488, "bond_order": 0.96, "charge": -0.12}, {"atoms": "Si2–Ge1", "group": "GeH₃", "length_ang": 2.391, "bond_order": 1.0, "charge": 0.23, "angle_from_the_leaving_atom": 110}, {"atoms": "Si2–Ge3", "group": "GeH₃", "length_ang": 2.39, "bond_order": 1.0, "charge": 0.23, "angle_from_the_leaving_atom": 110}, {"atoms": "Si2–H8", "group": "H", "length_ang": 1.488, "bond_order": 0.96, "charge": -0.12, "angle_from_the_leaving_atom": 108}], "highest_filled_eV": -9.557, "lowest_empty_eV": 1.316}, "etchant_with_its_waters": {"molecules": "C₄H₁₂N⁺ + OH⁻ + 3 H₂O", "highest_filled_eV": -9.823}}, "mechanism": "associative: the centre takes a new group, and the bond breaks afterwards", "lowest_path_found": [{"point": "the reactants' complex", "molecules": "C₄H₁₂N⁺ + Ge₂SiH₈ + OH⁻ + 3 H₂O", "free_energy_at_25_C_kJ_per_mol": {"ωB97M-V": 25.0, "PBE0-D3(BJ)": 23.6, "r²SCAN-D4": 27.4, "LC-ωPBE-D3(BJ)": 22.6, "ωB97M-V in C-PCM": 37.7}, "energy_without_thermal_terms_by_ωB97M-V_kJ_per_mol": -28.1, "centre": "Si2", "centre's_charge": 0.28, "centre's_neighbours": [{"atoms": "Si2–H4", "group": "H, which leaves", "length_ang": 1.489, "bond_order": 0.96, "charge": -0.11}, {"atoms": "Si2–Ge1", "group": "GeH₃", "length_ang": 2.389, "bond_order": 1.0, "charge": 0.23, "angle_from_the_leaving_atom": 109}, {"atoms": "Si2–Ge3", "group": "GeH₃", "length_ang": 2.391, "bond_order": 1.0, "charge": 0.23, "angle_from_the_leaving_atom": 109}, {"atoms": "Si2–H17", "group": "H", "length_ang": 1.484, "bond_order": 0.96, "charge": -0.12, "angle_from_the_leaving_atom": 108}]}, {"point": "saddle 1", "what": "Between the two ends of its descents, Si2–O13 forms.", "unstable_mode_per_cm": "117i", "that_mode_mostly_changes": ["Si2–O13"], "free_energy_at_25_C_kJ_per_mol": {"ωB97M-V": 46.0, "PBE0-D3(BJ)": 50.1, "r²SCAN-D4": 48.9, "LC-ωPBE-D3(BJ)": 50.9, "ωB97M-V in C-PCM": 36.9}, "energy_without_thermal_terms_by_ωB97M-V_kJ_per_mol": -19.8, "centre": "Si2", "centre's_charge": 0.35, "centre's_neighbours": [{"atoms": "Si2–H4", "group": "H, which leaves", "length_ang": 1.482, "bond_order": 0.94, "charge": -0.14}, {"atoms": "Si2–Ge1", "group": "GeH₃", "length_ang": 2.384, "bond_order": 0.98, "charge": 0.23, "angle_from_the_leaving_atom": 118}, {"atoms": "Si2–Ge3", "group": "GeH₃", "length_ang": 2.385, "bond_order": 0.98, "charge": 0.21, "angle_from_the_leaving_atom": 118}, {"atoms": "Si2–O13", "group": "OH", "length_ang": 2.35, "bond_order": 0.16, "charge": -0.91, "hydrogen_bonds_accepted": 2, "angle_from_the_leaving_atom": 77}, {"atoms": "Si2–H17", "group": "H", "length_ang": 1.527, "bond_order": 0.85, "charge": -0.22, "angle_from_the_leaving_atom": 99}], "other_imaginary_modes_counted_as_real_per_cm": ["26i"]}, {"point": "intermediate 1", "what": "an adduct", "molecules": "C₄H₁₂N⁺ + Ge₂SiH₉O⁻ + 3 H₂O", "free_energy_at_25_C_kJ_per_mol": {"ωB97M-V": 16.8, "PBE0-D3(BJ)": 22.1, "r²SCAN-D4": 23.5, "LC-ωPBE-D3(BJ)": 32.6, "ωB97M-V in C-PCM": 2.3}, "energy_without_thermal_terms_by_ωB97M-V_kJ_per_mol": -42.3, "centre": "Si2", "centre's_charge": 0.68, "centre's_neighbours": [{"atoms": "Si2–H4", "group": "H, which leaves", "length_ang": 1.48, "bond_order": 0.9, "charge": -0.17}, {"atoms": "Si2–Ge1", "group": "GeH₃", "length_ang": 2.387, "bond_order": 0.96, "charge": 0.16, "angle_from_the_leaving_atom": 120}, {"atoms": "Si2–Ge3", "group": "GeH₃", "length_ang": 2.772, "bond_order": 0.54, "charge": -0.15, "angle_from_the_leaving_atom": 83}, {"atoms": "Si2–O5", "group": "OH", "length_ang": 1.794, "bond_order": 0.48, "charge": -0.87, "hydrogen_bonds_accepted": 2, "angle_from_the_leaving_atom": 92}, {"atoms": "Si2–H17", "group": "H", "length_ang": 1.487, "bond_order": 0.91, "charge": -0.16, "angle_from_the_leaving_atom": 120}], "imaginary_modes_counted_as_real_per_cm": ["19i"]}, {"point": "held point 1", "what": "No lower saddle was found for this part, in which Si2–H4 breaks. In its place this is the structure relaxed with Si2–H4 held apart, from which DFT falls to the bonded side when it's let go.", "force_left_on_that_bond_eV_per_ang": 0.14, "free_energy_at_25_C_kJ_per_mol": {"ωB97M-V": 61.4, "PBE0-D3(BJ)": 67.1, "r²SCAN-D4": 65.3, "LC-ωPBE-D3(BJ)": 69.0, "ωB97M-V in C-PCM": 56.9}, "energy_without_thermal_terms_by_ωB97M-V_kJ_per_mol": 12.6, "centre": "Si2", "centre's_charge": 0.74, "centre's_neighbours": [{"atoms": "Si2–H4", "group": "H, which leaves", "length_ang": 3.015, "bond_order": 0.07, "charge": -0.56}, {"atoms": "Si2–Ge1", "group": "GeH₃", "length_ang": 2.39, "bond_order": 0.97, "charge": 0.2, "angle_from_the_leaving_atom": 72}, {"atoms": "Si2–Ge3", "group": "GeH₃", "length_ang": 2.399, "bond_order": 0.95, "charge": 0.18, "angle_from_the_leaving_atom": 73}, {"atoms": "Si2–O5", "group": "OH", "length_ang": 1.685, "bond_order": 0.71, "charge": -0.92, "hydrogen_bonds_accepted": 0, "angle_from_the_leaving_atom": 177}, {"atoms": "Si2–H17", "group": "H", "length_ang": 1.487, "bond_order": 0.9, "charge": -0.16, "angle_from_the_leaving_atom": 73}]}, {"point": "intermediate 2", "what": "an intermediate with the bond broken and a new group on the centre", "molecules": "C₄H₁₂N⁺ + Ge₂SiH₈O + H⁻ + 3 H₂O", "free_energy_at_25_C_kJ_per_mol": {"ωB97M-V": 51.8, "PBE0-D3(BJ)": 48.9, "r²SCAN-D4": 46.2, "LC-ωPBE-D3(BJ)": 56.1, "ωB97M-V in C-PCM": 43.2}, "energy_without_thermal_terms_by_ωB97M-V_kJ_per_mol": 3.5, "centre": "Si2", "centre's_charge": 0.75, "centre's_neighbours": [{"atoms": "Si2–H4", "group": "H, which leaves", "length_ang": 3.504, "bond_order": 0, "charge": -0.5}, {"atoms": "Si2–Ge1", "group": "GeH₃", "length_ang": 2.391, "bond_order": 0.97, "charge": 0.2, "angle_from_the_leaving_atom": 141}, {"atoms": "Si2–Ge3", "group": "GeH₃", "length_ang": 2.4, "bond_order": 0.94, "charge": 0.17, "angle_from_the_leaving_atom": 91}, {"atoms": "Si2–O13", "group": "OH", "length_ang": 1.649, "bond_order": 0.79, "charge": -0.91, "hydrogen_bonds_accepted": 1, "angle_from_the_leaving_atom": 34}, {"atoms": "Si2–H17", "group": "H", "length_ang": 1.494, "bond_order": 0.89, "charge": -0.17, "angle_from_the_leaving_atom": 96}]}, {"point": "saddle 2", "what": "Between the two ends of its descents, H38 moves from O13 to H4.", "unstable_mode_per_cm": "677i", "that_mode_mostly_changes": ["H4–H38", "O13–H38"], "free_energy_at_25_C_kJ_per_mol": {"ωB97M-V": 48.5, "PBE0-D3(BJ)": 44.8, "r²SCAN-D4": 40.1, "LC-ωPBE-D3(BJ)": 52.9, "ωB97M-V in C-PCM": 39.7}, "energy_without_thermal_terms_by_ωB97M-V_kJ_per_mol": 5.5, "note": "By ωB97M-V, with the thermal terms, it lies under a neighbouring minimum, and so is no barrier from that side.", "centre": "Si2", "centre's_charge": 0.76, "centre's_neighbours": [{"atoms": "Si2–H4", "group": "H, which leaves", "length_ang": 3.452, "bond_order": 0, "charge": -0.45}, {"atoms": "Si2–Ge1", "group": "GeH₃", "length_ang": 2.393, "bond_order": 0.96, "charge": 0.19, "angle_from_the_leaving_atom": 141}, {"atoms": "Si2–Ge3", "group": "GeH₃", "length_ang": 2.402, "bond_order": 0.94, "charge": 0.16, "angle_from_the_leaving_atom": 90}, {"atoms": "Si2–O13", "group": "OH", "length_ang": 1.64, "bond_order": 0.81, "charge": -0.94, "hydrogen_bonds_accepted": 1, "angle_from_the_leaving_atom": 33}, {"atoms": "Si2–H17", "group": "H", "length_ang": 1.496, "bond_order": 0.89, "charge": -0.17, "angle_from_the_leaving_atom": 98}], "other_changing_bonds": [{"atoms": "H4–H38", "length_ang": 1.14, "bond_order": 0.36}, {"atoms": "O13–H38", "length_ang": 1.123, "bond_order": 0.51}]}, {"point": "the products' complex", "molecules": "C₄H₁₂N⁺ + Ge₂SiH₇O⁻ + H₂ + 3 H₂O", "free_energy_at_25_C_kJ_per_mol": {"ωB97M-V": -58.4, "PBE0-D3(BJ)": -50.9, "r²SCAN-D4": -60.7, "LC-ωPBE-D3(BJ)": -51.8, "ωB97M-V in C-PCM": -70.1}, "energy_without_thermal_terms_by_ωB97M-V_kJ_per_mol": -98.1, "centre": "Si2", "centre's_charge": 0.81, "centre's_neighbours": [{"atoms": "Si2–H4", "group": "H₂, which leaves", "length_ang": 5.594, "bond_order": 0, "charge": 0.01}, {"atoms": "Si2–Ge1", "group": "GeH₃", "length_ang": 2.41, "bond_order": 0.91, "charge": 0.13}, {"atoms": "Si2–Ge3", "group": "GeH₃", "length_ang": 2.407, "bond_order": 0.92, "charge": 0.14}, {"atoms": "Si2–O5", "group": "O", "length_ang": 1.605, "bond_order": 0.94, "charge": -1.06, "hydrogen_bonds_accepted": 2}, {"atoms": "Si2–H17", "group": "H", "length_ang": 1.502, "bond_order": 0.87, "charge": -0.19}]}], "barrier": {"at_25_C_kJ_per_mol": {"ωB97M-V": 61.4, "PBE0-D3(BJ)": 67.1, "r²SCAN-D4": 65.3, "LC-ωPBE-D3(BJ)": 69.0, "ωB97M-V in C-PCM": 56.9}, "range_over_the_methods_kJ_per_mol": 12.1, "that_range_as_percent_of_ωB97M-V's_barrier": 20, "by_ωB97M-V_it_runs": "from the separate reactants to held point 1", "its_parts_by_ωB97M-V_kJ_per_mol": {"energy_in_a_vacuum": -33.5, "the_continuum": 46.1, "zero_point_energy": -2.9, "thermal_enthalpy": 1.7, "minus_T_times_entropy": 50.0}, "the_same_rise_by_the_structures'_B3LYP-D4_kJ_per_mol": 88.9}, "rates": [{"celsius": 25, "barrier_by_ωB97M-V_kJ_per_mol": 61.4, "log10_of_the_rate_per_second_with_1_mol_per_L_of_etchant_with_its_parts_together": {"ωB97M-V": 2.0, "PBE0-D3(BJ)": 1.0, "r²SCAN-D4": 1.4, "LC-ωPBE-D3(BJ)": 0.7, "ωB97M-V in C-PCM": 2.8}}, {"celsius": 80, "barrier_by_ωB97M-V_kJ_per_mol": 71.0, "log10_of_the_rate_per_second_with_1_mol_per_L_of_etchant_with_its_parts_together": {"ωB97M-V": 2.4, "PBE0-D3(BJ)": 1.5, "r²SCAN-D4": 1.8, "LC-ωPBE-D3(BJ)": 1.2, "ωB97M-V in C-PCM": 3.0}}], "another_path": {"mechanism": "associative: the centre takes a new group, and the bond breaks afterwards", "points": ["the reactants' complex", "saddle 1", "intermediate 1", {"point": "saddle 3", "what": "Between the two ends of its descents, Si2–H4 breaks, H34 moves from O11 to H4 and H38 moves from O13 to O11.", "unstable_mode_per_cm": "951i", "that_mode_mostly_changes": ["O11–H34", "H4–H34"], "free_energy_at_25_C_kJ_per_mol": {"ωB97M-V": 74.9, "PBE0-D3(BJ)": 73.1, "r²SCAN-D4": 67.5, "LC-ωPBE-D3(BJ)": 77.2, "ωB97M-V in C-PCM": 78.3}, "energy_without_thermal_terms_by_ωB97M-V_kJ_per_mol": 25.0, "centre": "Si2", "centre's_charge": 0.71, "centre's_neighbours": [{"atoms": "Si2–H4", "group": "H₂, which leaves", "length_ang": 2.359, "bond_order": 0.12, "charge": -0.34}, {"atoms": "Si2–Ge1", "group": "GeH₃", "length_ang": 2.393, "bond_order": 0.95, "charge": 0.17, "angle_from_the_leaving_atom": 75}, {"atoms": "Si2–Ge3", "group": "GeH₃", "length_ang": 2.386, "bond_order": 0.97, "charge": 0.22, "angle_from_the_leaving_atom": 77}, {"atoms": "Si2–O5", "group": "OH", "length_ang": 1.703, "bond_order": 0.67, "charge": -0.93, "hydrogen_bonds_accepted": 0, "angle_from_the_leaving_atom": 178}, {"atoms": "Si2–H17", "group": "H", "length_ang": 1.481, "bond_order": 0.9, "charge": -0.17, "angle_from_the_leaving_atom": 74}], "other_changing_bonds": [{"atoms": "H4–H34", "length_ang": 1.01, "bond_order": 0.49}, {"atoms": "O11–H34", "length_ang": 1.264, "bond_order": 0.4}]}, "the products' complex"], "barrier_at_25_C_kJ_per_mol": {"ωB97M-V": 74.9, "PBE0-D3(BJ)": 73.1, "r²SCAN-D4": 67.5, "LC-ωPBE-D3(BJ)": 77.2, "ωB97M-V in C-PCM": 78.3}}, "net_reaction": {"about": "That bond's reaction with the neutral reagent, between separate molecules in the continuum with no explicit water, each at 1 mol/L but for water, which is pure. Against eight measured equilibria, ωB97M-V's net reactions are 28 kJ/mol (109%) too favourable for the four in which HF replaces a borate's OH, and 6 (47%) off on average for the rest.", "smiles": "O + [GeH3][SiH2][GeH3] >> O[SiH]([GeH3])[GeH3] + [H][H]", "free_energy_at_25_C_kJ_per_mol": {"ωB97M-V": -44.1, "PBE0-D3(BJ)": -37.1, "r²SCAN-D4": -49.0, "LC-ωPBE-D3(BJ)": -40.0, "CCSD(T)": -42.7, "ωB97M-V in C-PCM": -51.6}, "energy_without_thermal_terms_by_ωB97M-V_kJ_per_mol": -31.4}, "starts_in_the_search": 7300, "doubts": ["Some of these results are doubtful; see the notes after them."], "series": ["Si–H, with H or GeH₃ on the centre, in which what changes is the number of GeH₃ groups on the centre", "MH–H with two M′H₃ groups, in which what changes is the elements M and M′", "SiH(GeH₃)₂–H with each etchant"], "structures_ang": {"the separate cluster": ["Ge -1.961 -0.333 0.190", "Si 0.163 0.576 0.803", "Ge 1.845 -0.081 -0.761", "H -2.370 0.162 -1.212", "H -1.897 -1.874 0.157", "H -3.062 0.081 1.189", "H 0.534 0.108 2.167", "H 0.075 2.062 0.844", "H 1.973 -1.617 -0.805", "H 3.225 0.506 -0.394", "H 1.476 0.410 -2.177"], "the reactants' complex": ["Ge 2.738 -0.952 1.869", "Si 0.925 0.313 2.776", "Ge 1.326 2.659 2.543", "H 0.779 -0.012 4.221", "O -1.044 -2.385 0.256", "C -1.408 0.390 -2.463", "N -0.651 1.381 -1.630", "C 0.663 0.786 -1.220", "C -1.449 1.723 -0.408", "C -0.408 2.626 -2.428", "O -2.983 -3.073 -1.344", "O 1.044 -2.886 -1.225", "O -0.365 -3.494 2.515", "H 2.558 -2.466 2.107", "H 4.065 -0.524 2.533", "H 2.871 -0.719 0.350", "H -0.343 -0.050 2.096", "H 2.450 3.105 3.501", "H 1.759 3.009 1.105", "H 0.060 3.479 2.874", "H -1.121 -1.436 0.428", "H -2.366 0.838 -2.751", "H -1.569 -0.514 -1.865", "H -0.811 0.158 -3.352", "H 0.467 -0.127 -0.648", "H 1.200 1.516 -0.604", "H 1.235 0.550 -2.125", "H -1.619 0.805 0.165", "H -2.403 2.158 -0.726", "H -0.879 2.443 0.191", "H -1.377 3.048 -2.719", "H 0.147 3.337 -1.804", "H 0.176 2.361 -3.317", "H -2.238 -2.813 -0.699", "H -3.403 -3.848 -0.944", "H 1.778 -2.374 -0.855", "H 0.245 -2.650 -0.641", "H 0.582 -3.311 2.605", "H -0.627 -3.050 1.636"], "saddle 1": ["Ge 1.572 -4.075 0.805", "Si 0.320 -2.105 0.315", "Ge -1.440 -1.591 1.842", "H 1.020 -0.972 -0.334", "O 2.872 1.836 0.425", "C -2.519 0.503 -1.385", "N -1.570 1.620 -1.698", "C -0.741 1.931 -0.488", "C -0.670 1.208 -2.823", "C -2.348 2.837 -2.097", "O 1.066 1.252 2.484", "O 3.885 -0.755 0.813", "O 1.652 -1.232 2.042", "H 3.064 -3.928 0.424", "H 1.534 -4.415 2.314", "H 1.048 -5.329 0.056", "H -0.502 -2.590 -0.877", "H -2.818 -2.130 1.372", "H -1.181 -2.201 3.239", "H -1.626 -0.070 2.052", "H 3.326 0.964 0.486", "H -3.149 0.806 -0.541", "H -3.132 0.309 -2.273", "H -1.937 -0.388 -1.125", "H -0.060 2.754 -0.735", "H -1.411 2.219 0.330", "H -0.172 1.036 -0.216", "H -1.289 0.980 -3.699", "H 0.015 2.035 -3.042", "H -0.108 0.320 -2.510", "H -2.943 2.594 -2.985", "H -3.002 3.121 -1.264", "H -1.640 3.645 -2.320", "H 0.119 1.346 2.306", "H 2.175 1.761 1.115", "H 4.613 -0.777 1.451", "H 3.050 -1.000 1.346", "H 1.668 -1.775 2.843", "H 1.257 0.256 2.352"], "intermediate 1": ["Ge 2.523 0.248 -1.851", "Si 1.415 -1.739 -1.129", "Ge 0.236 -1.733 -3.637", "H 0.007 -1.678 -0.676", "O 2.018 -1.833 0.558", "C -0.431 2.398 0.300", "N -1.661 1.545 0.227", "C -1.539 0.411 1.200", "C -2.864 2.371 0.570", "C -1.809 1.001 -1.163", "O 0.317 -3.070 2.304", "O 1.972 0.412 2.145", "O 0.354 -0.866 4.057", "H 3.438 0.922 -0.788", "H 3.427 -0.057 -3.072", "H 1.522 1.331 -2.315", "H 1.982 -3.035 -1.585", "H -0.653 -0.522 -4.151", "H 1.075 -1.980 -4.963", "H -0.834 -2.893 -3.826", "H 2.930 -2.153 0.643", "H -0.340 2.789 1.320", "H -0.533 3.220 -0.419", "H 0.437 1.779 0.051", "H -2.444 -0.204 1.132", "H -0.657 -0.180 0.937", "H -1.432 0.827 2.208", "H -2.739 2.761 1.588", "H -3.753 1.732 0.511", "H -2.937 3.195 -0.149", "H -2.709 0.377 -1.198", "H -0.923 0.405 -1.401", "H -1.900 1.844 -1.858", "H 0.936 -2.659 1.648", "H -0.520 -3.166 1.826", "H 2.891 0.578 2.404", "H 2.016 -0.375 1.544", "H 0.248 -1.686 3.525", "H 0.933 -0.317 3.484"], "held point 1": ["Ge -0.895 -0.714 -3.268", "Si -0.669 1.638 -2.909", "Ge -2.690 2.661 -2.120", "H -1.346 0.364 -0.261", "O -0.279 2.259 -4.426", "C 1.226 -0.787 2.218", "N 1.835 -1.496 1.046", "C 0.861 -2.506 0.516", "C 2.152 -0.500 -0.030", "C 3.092 -2.189 1.476", "O -0.544 2.175 1.178", "O -1.599 1.211 3.508", "O -2.642 -0.712 1.635", "H -2.295 -1.218 -2.865", "H -0.705 -1.037 -4.772", "H 0.152 -1.533 -2.489", "H 0.454 1.940 -1.982", "H -3.814 1.630 -1.886", "H -2.496 3.455 -0.811", "H -3.213 3.666 -3.180", "H -0.174 3.220 -4.500", "H 0.305 -0.298 1.886", "H 1.943 -0.044 2.586", "H 1.006 -1.527 2.997", "H 0.634 -3.222 1.314", "H 1.320 -3.016 -0.339", "H -0.047 -1.978 0.203", "H 2.593 -1.035 -0.880", "H 1.221 -0.007 -0.329", "H 2.863 0.231 0.373", "H 3.790 -1.436 1.861", "H 2.839 -2.912 2.261", "H 3.523 -2.701 0.608", "H -0.865 1.434 0.550", "H -0.998 2.968 0.856", "H -1.173 1.622 2.712", "H -0.863 0.858 4.030", "H -2.350 -0.146 2.379", "H -2.151 -0.318 0.854"], "intermediate 2": ["Ge 2.876 -1.501 2.226", "Si 0.675 -2.109 1.517", "Ge -0.939 -1.004 2.907", "H -1.469 -1.852 -1.243", "O -0.555 -1.250 -3.512", "C -0.386 3.760 -0.118", "N -0.224 2.294 -0.386", "C -0.021 2.073 -1.855", "C 0.966 1.775 0.365", "C -1.455 1.564 0.061", "O -2.686 -3.614 0.100", "O 2.026 -1.123 -2.335", "O 0.541 -1.713 -0.078", "H 3.965 -2.177 1.363", "H 3.116 -1.912 3.696", "H 3.082 0.026 2.128", "H 0.492 -3.578 1.719", "H -2.352 -0.986 2.284", "H -0.543 0.459 3.200", "H -1.039 -1.731 4.269", "H -0.953 -1.506 -2.626", "H -1.259 4.121 -0.673", "H 0.521 4.277 -0.452", "H -0.532 3.901 0.960", "H 0.096 0.998 -2.032", "H 0.882 2.611 -2.167", "H -0.899 2.456 -2.389", "H 1.067 0.706 0.155", "H 0.800 1.938 1.436", "H 1.855 2.320 0.026", "H -1.323 0.496 -0.146", "H -1.585 1.730 1.136", "H -2.313 1.958 -0.496", "H -2.198 -2.925 -0.435", "H -1.988 -4.216 0.402", "H 1.221 -1.144 -2.895", "H 1.658 -1.329 -1.447", "H -0.392 -1.783 -0.581", "H -0.727 -2.013 -4.084"], "saddle 2": ["Ge 2.847 -1.460 2.251", "Si 0.663 -2.102 1.511", "Ge -0.967 -1.006 2.892", "H -1.432 -1.840 -1.219", "O -0.520 -1.247 -3.524", "C -0.371 3.754 -0.119", "N -0.220 2.289 -0.396", "C -0.012 2.076 -1.865", "C 0.962 1.755 0.357", "C -1.458 1.566 0.042", "O -2.659 -3.645 0.096", "O 2.044 -1.125 -2.275", "O 0.521 -1.735 -0.081", "H 3.962 -2.125 1.411", "H 3.078 -1.858 3.727", "H 3.043 0.069 2.150", "H 0.505 -3.570 1.751", "H -2.378 -0.994 2.263", "H -0.587 0.461 3.189", "H -1.078 -1.727 4.257", "H -0.915 -1.496 -2.642", "H -1.240 4.126 -0.675", "H 0.541 4.266 -0.446", "H -0.521 3.890 0.959", "H 0.096 1.002 -2.048", "H 0.897 2.608 -2.169", "H -0.884 2.470 -2.400", "H 1.055 0.686 0.140", "H 0.792 1.912 1.429", "H 1.857 2.295 0.027", "H -1.332 0.498 -0.170", "H -1.593 1.727 1.117", "H -2.311 1.968 -0.518", "H -2.177 -2.948 -0.424", "H -1.959 -4.250 0.386", "H 1.264 -1.139 -2.868", "H 1.636 -1.341 -1.404", "H -0.463 -1.793 -0.620", "H -0.684 -2.017 -4.090"], "the products' complex": ["Ge -1.323 0.903 3.133", "Si -2.344 1.275 0.982", "Ge -1.541 3.407 0.205", "H 1.166 2.220 -3.270", "O -2.062 0.103 -0.079", "C 1.456 -1.563 -1.055", "N 1.904 -0.858 0.189", "C 3.392 -0.966 0.320", "C 1.249 -1.487 1.381", "C 1.511 0.587 0.107", "O -1.676 -2.399 -2.763", "O -1.438 0.402 -2.585", "O -2.144 -2.487 0.025", "H 0.190 1.224 3.157", "H -1.462 -0.564 3.614", "H -1.970 1.787 4.230", "H -3.802 1.476 1.282", "H -0.008 3.412 -0.012", "H -1.844 4.552 1.204", "H -2.169 3.828 -1.148", "H -1.658 0.344 -1.598", "H 1.939 -1.089 -1.917", "H 0.368 -1.475 -1.133", "H 1.750 -2.617 -0.983", "H 3.700 -0.444 1.233", "H 3.853 -0.502 -0.560", "H 3.661 -2.028 0.377", "H 1.541 -2.543 1.422", "H 1.585 -0.960 2.281", "H 0.163 -1.394 1.271", "H 1.832 1.088 1.027", "H 0.422 0.640 0.003", "H 2.000 1.032 -0.766", "H -1.855 -2.542 -1.806", "H -1.539 -1.426 -2.816", "H 0.899 2.514 -2.620", "H -0.546 0.777 -2.627", "H -2.148 -1.474 0.056", "H -3.050 -2.752 0.241"], "saddle 3": ["Ge 0.207 1.247 -2.690", "Si 0.176 2.162 -0.479", "Ge -0.746 4.359 -0.349", "H -2.094 1.839 -1.035", "O 1.797 2.429 -0.030", "C 1.344 -1.302 1.820", "N 1.479 -2.175 0.609", "C 0.175 -2.212 -0.129", "C 2.544 -1.625 -0.291", "C 1.852 -3.563 1.036", "O -3.370 1.854 0.846", "O -2.883 -0.782 -1.127", "O -2.541 -0.507 1.686", "H -0.554 2.153 -3.684", "H 1.663 1.133 -3.217", "H -0.410 -0.164 -2.788", "H -0.350 1.216 0.531", "H 0.363 5.419 -0.132", "H -1.492 4.737 -1.646", "H -1.743 4.500 0.822", "H 2.363 1.643 0.020", "H 1.071 -0.292 1.493", "H 2.304 -1.289 2.349", "H 0.557 -1.717 2.461", "H -0.593 -2.618 0.539", "H 0.293 -2.852 -1.012", "H -0.084 -1.193 -0.431", "H 2.634 -2.280 -1.165", "H 2.250 -0.616 -0.603", "H 3.488 -1.593 0.265", "H 1.946 -4.189 0.141", "H 2.807 -3.517 1.573", "H 1.062 -3.948 1.691", "H -2.666 1.866 -0.203", "H -3.056 2.635 1.326", "H -2.595 0.143 -1.274", "H -2.792 -0.873 -0.154", "H -2.828 0.432 1.456", "H -1.578 -0.457 1.775"]}, "notes_on_the_results": {"doubts": ["The highest point of the climb is held point 1, and no saddle, so the barrier is only a rough one."]}, "run_times": ["search by a learned potential (OrbMol-v2) plus a model of solvation (39 atoms): 1,599 s on 32 vCPUs (Intel Xeon).", "convergence of saddles, with the descents to their ends, by B3LYP-D4 in C-PCM water, in PySCF, 4 runs (39 atoms): 1,004 to 3,660 s each on 16 vCPUs (AMD EPYC, Intel Xeon).", "relaxation of the lowest candidates by B3LYP-D4 in C-PCM water, in PySCF, 4 runs (39 atoms): 1,090 to 2,350 s each on 16 vCPUs (AMD EPYC, Intel Xeon).", "vibrations by B3LYP-D4 in C-PCM water, in PySCF, 8 runs (39 atoms): 1,449 to 2,813 s each on 32 vCPUs (AMD EPYC, Intel Xeon).", "def2-TZVPD single points in PySCF, in four functionals in SMD water, and in ωB97M-V also in C-PCM and a vacuum, 9 runs (39 atoms): 1,177 to 1,650 s each on 8 vCPUs (AMD EPYC, Intel Xeon).", "search by a learned potential (OrbMol-v2) plus a model of solvation, 3 runs (11 to 28 atoms): 15 to 2,044 s each on 16 vCPUs (AMD EPYC, Intel Xeon).", "relaxation of the lowest candidates by B3LYP-D4 in C-PCM water, in PySCF, 4 runs (2 to 12 atoms): 12 to 61 s each on 4 vCPUs (AMD EPYC).", "vibrations by B3LYP-D4 in C-PCM water, in PySCF, 4 runs (2 to 12 atoms): 4 to 295 s each on 4 vCPUs (AMD EPYC).", "relaxation of the lowest candidates by B3LYP-D4 in C-PCM water, in PySCF (28 atoms): 419 s on 8 vCPUs (AMD EPYC).", "vibrations by B3LYP-D4 in C-PCM water, in PySCF (28 atoms): 659 s on 16 vCPUs (AMD EPYC).", "search by a learned potential (OrbMol-v2) plus a model of solvation, 2 runs (2 to 3 atoms): 10 to 13 s each on 4 vCPUs (AMD EPYC).", "def2-TZVPD single points in PySCF, in four functionals in SMD water, and in ωB97M-V also in C-PCM and a vacuum, 5 runs (2 to 28 atoms): 5 to 758 s each on 4 vCPUs (AMD EPYC, Intel Xeon)."]}